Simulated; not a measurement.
{"formula": "YAc2MoO6", "space_group": "P2_1/c", "property": "orbital make-up of the electronic states", "method": {"name": "r²SCAN+U (U = 2.7 eV on Mo), with Löwdin's projections of the states", "program": "our DFT code", "known_error": "In our tests on eleven compounds of Cr to Ni, VASP's U, which acts on other orbitals than our DFT code's, gave the d states 1 to 9 points more of the valence edge, in one made the lowest empty state another band's, and moved the d states' centre up by up to 0.4 eV and the anion's p down by up to 0.6 in the five where those were compared, while another choice of orbitals often changes a share by 10 to 60% of itself."}, "notes": ["Our DFT code projects the states on free atoms' orbitals, made orthogonal by Löwdin's method, and our own script averages over energy, so counts and shares are approximate.", "A shell's centre is the mean energy of the middle 80% of its filled states, over all its element's atoms, and its marks are the means around their 10% and 90% points. Its count includes its share of the bonds, so a formally empty shell has one too.", "What a shell has below the lowest energy that is counted, as in the 2s bands of N, O and F, is left out, so its count can be short.", "Energies are from the valence-band top, and states are counted down to −12 eV. A shell may have gaps between its marks, so its centre is a mean and needn't be a level. Weight in a distant band can pull a mark far out, and the centre too.", "The U lowers the filled states of the shell that it acts on and raises the empty ones, so these figures depend on its size.", "The shares of the highest filled and the lowest empty state are means over any states that are degenerate with them. Those within 0.3 eV can differ, since a flatter band nearby can outweigh that state.", "The rest of the states lies in shells that aren't named, such as most elements' outer s, or in no orbital, as between the atoms. Most metals' empty p shells aren't projected on, so their neighbours' counts and shares take in part of that weight.", "The d shells of Y and Ac are wide enough to take in part of the neighbours' states, so their weight in the filled states can be too high.", "The f shell of Ac is empty in the free atom, so its count is mixed in from other states, and its weight in the filled states depends much on the projection.", "r²SCAN puts the empty f levels of Ac too low, so their share of the lowest empty states can be too high.", "The values leave out spin–orbit coupling.", "The remaining notes are on the crystal's structure and ground state.", "The gap in r²SCAN+U may be too narrow, but a U on Mo or W can also open a gap in a crystal that is really a metal.", "r²SCAN+U can choose the wrong magnetic order, or give one to a crystal that really has none."], "values": {"filled_shells": {"Y 4d": {"electrons_per_atom": 1.2, "centre_eV": -3.8, "lower_mark_eV": -4.9, "upper_mark_eV": -2.1}, "Ac 6d": {"electrons_per_atom": 1.1, "centre_eV": -3.71, "lower_mark_eV": -4.9, "upper_mark_eV": -2.2}, "Ac 5f": {"electrons_per_atom": 0.4, "centre_eV": -3.17, "lower_mark_eV": -4.7, "upper_mark_eV": -1.8}, "Mo 4d": {"electrons_per_atom": 4.0, "centre_eV": -2.57, "lower_mark_eV": -5.0, "upper_mark_eV": -0.1}, "O 2p": {"electrons_per_atom": 4.8, "centre_eV": -3.26, "lower_mark_eV": -4.7, "upper_mark_eV": -2.0}}, "shares_within_0.3_eV_of_the_valence_band_top_percent": {"Mo 4d": 57, "O 2p": 35, "Ac 6d": 3, "Y 4d": 2, "Ac 5f": 1, "the rest": 2}, "shares_within_0.3_eV_of_the_conduction_band_bottom_percent": {"Mo 4d": 46, "Y 4d": 18, "Ac 6d": 16, "Ac 5f": 8, "O 2p": 7, "the rest": 4}, "shares_of_the_highest_filled_state_percent": {"Mo 4d": 55, "O 2p": 39, "Ac 6d": 2, "Ac 5f": 1, "Y 4d": 1, "the rest": 1}, "shares_of_the_lowest_empty_state_percent": {"Mo 4d": 46, "Y 4d": 26, "Ac 6d": 11, "Ac 5f": 8, "O 2p": 4, "the rest": 5}}, "structure": {"cell": {"a": 5.915, "b": 6.042, "c": 10.266, "beta": 124.92}, "sites": [["Y", "2a", 0, 0, 0], ["Ac", "4e", 0.2618, 0.0449, 0.7505], ["Mo", "2d", 0.5, 0, 0.5], ["O", "4e", 0.1574, 0.0361, 0.256], ["O", "4e", 0.2633, 0.7006, 0.0531], ["O", "4e", 0.3545, 0.2097, 0.0521]], "relaxed_in": "r²SCAN+U (U = 2.7 eV on Mo)", "starting_structure": "a calculated one from the Alexandria database"}, "ground_state": {"method": "r²SCAN+U", "program": "our DFT code", "energy_above_hull_meV_per_atom": 11, "magnetic_order": "antiferromagnetic"}, "run_times": {"this_property": ["Our DFT code, r²SCAN+U single point with density of states (20 atoms, 60 k-points, 630-point k-mesh for the density of states, spin-polarised): 5.2 min on 16 vCPUs (Intel Xeon)."]}}